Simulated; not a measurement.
{"property": "capture of carriers at a defect's level", "host": "rutile TiO₂", "formula": "TiO2", "space_group": "P4_2/mnm", "defect": "Mo on a site of Ti", "symbol": "Mo_Ti", "level": "(+1/0)", "series": ["Capture at the levels of Mo_Ti in rutile TiO₂", "Capture at the (+1/0) level of Mo_Ti in rutile TiO₂, alone and with a neighbouring defect", "Capture at the (+1/0) level of defects on a site of Ti in rutile TiO₂", "Capture at the (+1/0) level of Mo on a cation's site, in several hosts"], "method": "Every value is calculated by DFT, and not measured, in our plane-wave PAW DFT code. Each is under its method's name: the screened hybrid HSE06; DD-r²SCAN, which is r²SCAN with a share of 1/ε∞ = 0.143 of unscreened exact exchange; the middle-range hybrid HISS; or plain r²SCAN, whose gap is too narrow. The cell has 144 sites, on r²SCAN's lattice, with one mean-value k-point and smooth cutoffs centred on 510 eV (HSE06 and HISS) and 540 eV (DD-r²SCAN and r²SCAN). Each charge's start came from a search of many sites, shapes and spins in r²SCAN and HSE06. HSE06 relaxed those starts. To find two states that a downhill path joins, one charge's structure is then given the other charge and relaxed. Each method relaxed both states at those spins, and followed each along the line through the minima, with closed shells kept unpolarised. Lower electronic states were searched for at both minima's structures, and not at the other points. The points take a looser SCF tolerance than the default, which moved a test's energy by under 0.2 meV. Where the carrier leaves its orbital on the defect, the difference of the two curves is extended as a straight line. Levels have Kumagai and Oba's correction (Phys. Rev. B 89, 195205), and count from that method's own band edges. The ions beyond the cell are added, as a second vibration that a point charge displaces, to the relaxation energies, Huang–Rhys factors, light, barriers and cross-sections. Cross-sections follow Alkauskas, Yan and Van de Walle (Phys. Rev. B 90, 075202), on each method's anharmonic curves. All take HSE06's electron–phonon coupling with the bands within 26 meV of the edge, uncorrected for the cell's charge, and a point charge's Sommerfeld factor at HSE06's harmonic mean mass. That analysis is by our own code. There is no spin–orbit coupling, dispersion term, vibrational entropy or narrowing of the gap by vibrations.", "lab_check": {"result": "This kind missed most of the marks that were set before it was compared with measurements. Only its levels passed. The figures are HSE06's, mostly for Si, Ge and GaN, and no gate oxide or silicon nitride was checked.", "levels": "Passed in HSE06 and DD-r²SCAN, and missed in the other two. 55 of 57 were found, and missed by 0.13 eV on average (10% of the gap), and by up to 0.67. DD-r²SCAN's missed by 0.13, HISS's by 0.18 and r²SCAN's by 0.28. Differences within a host missed by 0.14 eV, which is 90% of their mean size, though those over 0.2 eV had the right sign in 93% of pairs. The only three in oxides (Ga₂O₃ and ZnO) were all about 0.4 eV too shallow (34 to 71% of their depth). HSE06's gaps of GaN and AlN are 8% too narrow, and the other hybrids' 5 to 16% too wide. Oxides' gaps may be further off.", "relaxation_energies": "Missed. 20 were too large by 0.17 eV on average (53% of the measured mean), as an offset and not a factor, and the other hybrids' were larger still. In GaN about 0.07 eV of that comes from how the measured ones are defined. Changes within a host were good to 28%, and those over 0.1 eV had the right sign in 96% of pairs. Ten phonon energies were 37% too low, largely as they leave out the ions beyond the cell.", "light": "Missed. All 16 energies were too low, by 0.45 eV on average (17%; DD-r²SCAN's missed by 12% and HISS's by 11%) and by up to 1.3 in ZnO, though changes over 0.2 eV within a host all had the right sign. Ten widths in GaN were within 11% on average, but their order was unreliable.", "cross_sections": "Missed badly. 30 of 44 got a value. The 16 that release under three times their relaxation energy were off by a median factor of 10, and by up to 10⁵. The other 14 were off by a median factor of about 6,000, and by up to 10¹⁰ or more, nearly all too low, as were all 7 at attractive centres.", "barriers": "Missed. The cross-sections' own had a value for only 11, which missed by 0.02 eV on average, or as much as their size. Of the 16 classical barriers on the curves, 8 were under 0.1 eV, and the rest were 0.12 to 2.3 eV. So a high barrier or a small cross-section here doesn't show that the real capture is slow."}, "known_error": "A random sample, of 69 levels of 25 defects, was repeated in HSE06 in a cell about twice as large, at one k-point. In gaps over 2 eV the levels moved by 0.3% of the gap on average, the relaxation energies by 1.5% of their mean and the barriers by 5% of theirs. In narrower gaps those were 1.3%, 7% and 27%, the last mostly in a few cases. Cross-sections typically moved under twofold, but at worst by over 10⁵ (in Ge). By the later, fuller set of those repeats, about one in nine distances between the minima, and one in seven Huang–Rhys factors, moved by 10% or more. Searching 26 crossings in all coordinates changed their barriers by about 20% of their mean, and lowered 5 by over 0.1 eV. In a small cell, VASP's HSE06 repeated 172 sums of the two relaxation energies to 0.3% of their mean in the wider gaps, and to 0.5% in the narrower. In one more it ended in another electronic state, and was 55% higher. A barrier that rests on an extended curve is rough. Searching 47 defects again, with three times the random moves, found a state that was over 0.1 eV lower at 5 of their 154 stable charges (3%), all in oxides.", "definitions": "Q is the mass-weighted distance along the straight line from the higher charge's minimum (x = 0) to the lower's (x = 1). A charge's relaxation energy is its energy at the other's structure above its own minimum. Its phonon energy is from the cell's curvature along Q about that minimum, and its Huang–Rhys factor counts the phonons in its relaxation. A barrier on the curves is the least classical energy at which the two states meet, with the carrier at its band's edge. Tunnelling or a crossing off the line can make a real activation energy far lower, and a repulsive centre's field adds to it. Marcus's is (released − λ)²/4λ, for the mean relaxation energy λ, where the two are within twofold. A capture is inverted if it releases more than the final charge's relaxation energy. Light's energies are vertical ones, between the level and that band's edge. They're given where they lie in the gap and both charges keep the carrier on the defect, and don't show that it glows. A width is at half height, for a Gaussian. It takes one vibration along the line for all those in the cell, and so is narrower than they would give wherever soft and stiff ones both take part. A cross-section is for direct capture by many phonons alone, into one final structure, and is the coefficient over √(3kT/m), with the density-of-states mass. It leaves out capture through excited or hydrogen-like states, other vibrations, Auger capture and light, so a real one can be far larger. The carrier is taken to be in its band, though many oxides trap holes by themselves. A host's atom between the sites, with an empty site beside it, has sometimes just swung aside by about 1 Å, with its bonds whole. A small v is a vacancy.", "notes_with_values_in_HSE06_unless_they_name_another_method": ["This host has a very soft polar vibration, so its values depend more than most on the cell and the lattice.", "In this host HSE06 traps a hole with no defect, about 0.23 eV from its band's edge, and an electron about 0.21 eV from its own. So a defect binds one only by as much as its level is deeper than that."], "band_gap_eV": {"HSE06": 3.42, "DD-r²SCAN": 3.47, "HISS": 4.16, "r²SCAN": 2.22}, "level_above_valence_band_eV": {"HSE06": 2.55, "DD-r²SCAN": 2.52, "HISS": 2.83, "r²SCAN": 1.89}, "distance_between_the_minima_u½Å": {"HSE06": 3.41, "DD-r²SCAN": 2.96, "HISS": 2.39, "r²SCAN": 2.58}, "longest_move_of_an_atom_Å": {"HSE06": 0.15, "DD-r²SCAN": 0.14, "HISS": 0.12, "r²SCAN": 0.12}, "part_of_each_relaxation_energy_from_ions_beyond_the_cell_eV": 0.26, "states": [{"charge": 1, "net_spin_μB": 1, "structure_in_HSE06": "One Mo lies on a 6-fold site of Ti, with 6 O at 1.79 to 2.09 Å.", "relaxation_energy_eV": {"HSE06": 0.92, "DD-r²SCAN": 0.88, "HISS": 1.03, "r²SCAN": 0.67}, "phonon_energy_meV": {"HSE06": 26, "DD-r²SCAN": 28, "HISS": 38, "r²SCAN": 25}, "Huang_Rhys_factor": {"HSE06": 28.0, "DD-r²SCAN": 25.0, "HISS": 23.0, "r²SCAN": 19.0}}, {"charge": 0, "net_spin_μB": 2, "structure_in_HSE06": "One Mo lies on a 6-fold site of Ti, with 6 O at 1.97 to 2.05 Å.", "relaxation_is_a_rough_one_from_an_extended_curve_in": "r²SCAN", "relaxation_energy_eV": {"HSE06": 0.87, "DD-r²SCAN": 0.83, "HISS": 1.08, "r²SCAN": 0.58}, "phonon_energy_meV": {"HSE06": 22, "DD-r²SCAN": 25, "HISS": 35, "r²SCAN": 22}, "Huang_Rhys_factor": {"HSE06": 30.0, "DD-r²SCAN": 26.0, "HISS": 26.0, "r²SCAN": 17.0}}], "electron_capture": {"reaction": "Mo_Ti(+1) + e⁻ → Mo_Ti(0)", "centre": "attractive", "energy_released_eV": {"HSE06": 0.87, "DD-r²SCAN": 0.96, "HISS": 1.33, "r²SCAN": 0.32}, "barrier_rests_on_an_extended_curve_in": "DD-r²SCAN, HISS and r²SCAN", "barrier_on_the_curves_eV": {"HSE06": 0.0, "DD-r²SCAN": 0.01, "HISS": 0.02, "r²SCAN": 0.03}, "Marcus's_barrier_eV": {"HSE06": 0.0, "DD-r²SCAN": 0.0, "HISS": 0.02, "r²SCAN": 0.04}, "emitted_light_eV": {"DD-r²SCAN": 0.13, "HISS": 0.25}, "absorbed_light_that_frees_the_carrier_eV": {"HSE06": 1.79, "DD-r²SCAN": 1.83, "HISS": 2.36, "r²SCAN": 0.99}, "doubts_on_the_cross_section": "The coupling along the line is very weak, as it is where symmetry forbids it, so other vibrations, or a band just past the edge, may carry the capture. An attractive centre often captures much faster through its hydrogen-like states.", "direct_multiphonon_cross_section_at_300_K_cm²": {"HSE06": 6.9e-17, "DD-r²SCAN": 4.4e-17, "HISS": 1.9e-17, "r²SCAN": 1.5e-17}, "its_range_among_the_hybrids_in_decades": 0.6, "in_HSE06": {"coupling_eV_per_u½Å": 0.0015, "coupling_taken_at": "Mo_Ti(0)", "Sommerfeld_factor_at_300_K": 1.1, "coefficient_at_300_K_cm³_per_s": 8.5e-10, "cross_section_cm²": {"150 K": 1.1e-16, "450 K": 4.9e-17}, "its_activation_energy_near_300_K_eV": -0.02}}, "hole_capture": {"reaction": "Mo_Ti(0) + h⁺ → Mo_Ti(+1)", "centre": "neutral", "energy_released_eV": {"HSE06": 2.55, "DD-r²SCAN": 2.52, "HISS": 2.83, "r²SCAN": 1.89}, "Marcus's_barrier_eV": {"HSE06": 0.76, "DD-r²SCAN": 0.81, "HISS": 0.75, "r²SCAN": 0.65}, "emitted_light_eV": {"HSE06": 1.63, "DD-r²SCAN": 1.64, "HISS": 1.8, "r²SCAN": 1.23}, "its_width_at_0_K_eV": {"HSE06": 0.44, "DD-r²SCAN": 0.45, "HISS": 0.5, "r²SCAN": 0.43}, "absorbed_light_that_frees_the_carrier_eV": {"HSE06": 3.42, "DD-r²SCAN": 3.35, "HISS": 3.9}, "doubts_on_the_cross_section": "With the coupling at Mo_Ti(0) instead, HSE06 gives under 1e-24 cm².", "direct_multiphonon_cross_section_at_300_K_cm²": {"HSE06": 1.3e-22, "DD-r²SCAN": 1e-22, "HISS": 2e-23, "r²SCAN": 4.6e-20}, "its_range_among_the_hybrids_in_decades": 0.8, "in_HSE06": {"coupling_eV_per_u½Å": 0.013, "coupling_taken_at": "Mo_Ti(+1)", "Sommerfeld_factor_at_300_K": 1.0, "coefficient_at_300_K_cm³_per_s": 9.1e-16, "cross_section_cm²": {"150 K": 3e-23, "450 K": 6.9e-22}, "its_activation_energy_near_300_K_eV": 0.09}}, "agreement_between_methods": {"the_level_lies": {"in the gap's upper half": "HSE06, DD-r²SCAN, HISS and r²SCAN"}, "the_lower_barrier_on_the_curves_is": {"the electron's": "HSE06, DD-r²SCAN, HISS and r²SCAN"}, "the_electron's_capture_is": {"inverted": "HSE06, DD-r²SCAN and HISS", "not inverted": "r²SCAN"}, "the_hole's_capture_is": {"inverted": "HSE06, DD-r²SCAN, HISS and r²SCAN"}, "range_of_λ_among_the_hybrids_as_percent_of_its_mean": 21}, "atoms_in_HSE06": {"orbital_that_takes_the_carrier": "By Löwdin's projections at x = 0.5 and one k-point, which can make like atoms differ, it has 61% on Mo1 (mostly d) and 6% on O1 (mostly p), and 1% on the half of the atoms that is furthest from the defect.", "bonds_and_near_distances_that_change_most_Å_from_+1_to_0": ["O1–Mo1 1.788 → 1.996", "O1–Ti3 2.147 → 1.953", "Ti2–O1 2.147 → 1.972", "Ti3–O9 1.807 → 1.929", "O7–Ti4 2.096 → 1.985", "Ti2–O8 1.808 → 1.912"], "columns": "atom | place at x = 0, in Å from the defect's middle | move to x = 1, in Å | moments at x = 0 and 1, in μB | Bader charges likewise", "nearest_atoms": ["Mo1 | 0.00 0.00 0.00 | -0.08 0.09 0.00 | 0.78 1.50 | 2.71 2.43", "O1 | 1.27 -1.26 0.00 | 0.06 -0.06 0.00 | -0.02 0.03 | -1.12 -1.22", "O2 | -1.00 -0.79 -1.50 | 0.02 -0.02 -0.01 | 0.04 0.03 | -1.20 -1.22", "O3 | -1.00 -0.79 1.50 | -0.02 -0.05 0.07 | 0.04 0.06 | -1.20 -1.21", "O4 | 0.80 1.01 1.50 | 0.02 -0.01 0.01 | 0.04 0.03 | -1.20 -1.22", "O5 | 0.80 1.01 -1.50 | 0.05 0.02 -0.07 | 0.04 0.06 | -1.20 -1.21", "O6 | -1.47 1.48 0.00 | -0.02 0.02 0.00 | 0.00 0.03 | -1.22 -1.22", "Ti1 | -2.45 -2.18 1.48 | 0.04 -0.01 -0.01 | 0.01 0.03 | 2.46 2.46", "Ti2 | 2.32 -2.31 1.55 | -0.03 0.11 -0.07 | 0.00 0.02 | 2.44 2.46", "Ti3 | 2.33 -2.30 -1.55 | -0.11 0.08 0.06 | 0.00 0.02 | 2.44 2.46", "Ti4 | 4.56 -4.59 0.00 | -0.07 0.06 0.00 | 0.00 0.00 | 2.46 2.46"]}, "curves_in_HSE06": {"columns": "x | Q in u½Å | the cell's energy in eV above its own minimum, of Mo_Ti(+1) | of Mo_Ti(0). Brackets mark a point that the curve leaves out, as one charge's electrons are changing their state there or before it, and a dash one that wasn't obtained.", "points": ["-1.30 | -4.44 | 2.646 | –", "-1.02 | -3.47 | 1.442 | –", "-0.72 | -2.46 | 0.643 | –", "-0.42 | -1.43 | 0.191 | (1.089)", "0.00 | 0.00 | 0.000 | 0.615", "0.25 | 0.85 | 0.052 | 0.362", "0.50 | 1.70 | 0.190 | 0.165", "0.75 | 2.56 | 0.395 | 0.042", "1.00 | 3.41 | 0.658 | 0.000", "1.46 | 4.97 | 1.303 | 0.159", "1.87 | 6.39 | 2.138 | 0.641", "2.25 | 7.66 | 3.197 | 1.444", "2.60 | 8.87 | 4.597 | 2.644"]}, "host_crystal": {"primitive_cell_Å": ["0.0000 0.0000 2.9532", "4.5962 0.0000 0.0000", "0.0000 4.5962 0.0000"], "supercell_matrix": [[3, 0, 2], [-3, 2, 0], [-3, 0, 2]], "nearest_image_Å": 12.8, "means_over_directions_in_r²SCAN": {"optical_permittivity": 7.0, "static_permittivity": 562.0, "mean_longitudinal_optical_phonon_meV": 95}, "masses_of_one_band_and_valley_in_HSE06": {"electron": {"density_of_states": 0.89, "harmonic_mean": 0.84}, "hole": {"density_of_states": 2.6, "harmonic_mean": 2.6}}}, "run_times": ["HSE06 relaxation and search for lower electronic states in our DFT code, 3 runs (144 atoms): 37 to 66 s each on one H100.", "HSE06 in our DFT code: both charges' relaxations, the points of both curves, and the searches for lower electronic states (144 atoms): 255 s on one H100.", "HSE06 relaxation of the perfect supercell, and band edges in the primitive cell, in our DFT code (144 atoms): 18 s on one H200.", "HSE06 electron–phonon couplings with the band edges in our DFT code (144 atoms): 167 s on one H100.", "DD-r²SCAN in our DFT code: both charges' relaxations, the points of both curves, and the searches for lower electronic states (144 atoms): 291 s on one H100.", "DD-r²SCAN relaxation of the perfect supercell, and band edges in the primitive cell, in our DFT code (144 atoms): 30 s on one H200.", "HISS in our DFT code: both charges' relaxations, the points of both curves, and the searches for lower electronic states (144 atoms): 307 s on one H100.", "HISS relaxation of the perfect supercell, and band edges in the primitive cell, in our DFT code (144 atoms): 29 s on one H100.", "r²SCAN in our DFT code: both charges' relaxations, the points of both curves, and the searches for lower electronic states (144 atoms): 1,388 s on 32 vCPUs (Intel Xeon Platinum 8488C).", "r²SCAN relaxation of the perfect supercell, and band edges in the primitive cell, in our DFT code (144 atoms): 14 s on 32 vCPUs (AMD EPYC)."]}